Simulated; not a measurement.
{"formula": "RbTl2VBr6", "space_group": "R-3", "property": "refractive index and optical absorption", "method": {"name": "r²SCAN+U+rVV10 by independent particles, moved to HSE06's gap, without excitons, local fields, phonons or spin–orbit coupling", "program": "dft", "known_error": "We have no test on magnets, and in our tests on 54 other crystals with direct gaps over 1.2 eV, it missed the refractive index measured below the gap by 3% on average."}, "notes": ["In a magnet one shift for all transitions is crude, and those within an ion's own shell, which colour many such crystals, are missing. If p, d or f levels of Tl form a band edge, spin–orbit coupling mixes them, which can brighten a weak or forbidden transition, though not one that parity forbids, and can shrink the spread between polarisations.", "The onsets share the error of HSE06's gap. In our tests on 44 magnetic insulators of 3d metals, HSE06 missed the measured gap, mostly an edge of absorption, by 0.7 eV on average, and was usually too wide.", "Coordinates of k are in the reciprocal axes of the conventional cell.", "The remaining notes are on the crystal's structure and ground state.", "In our tests on five chlorides and bromides, the gap in r²SCAN with a U was up to 1.5 eV too narrow.", "r²SCAN+U+rVV10 can choose the wrong magnetic order, or give one to a crystal that really has none."], "caution": "The crystal's structure or ground state is in some doubt; see the notes after the results.", "values": {"refractive_index_at_long_wavelengths": 1.95, "electronic_permittivity": 3.79, "refractive_index_at_589_nm": 2.03, "refractive_index_at_589_nm_by_polarisation": {"across c": 2.01, "along c": 2.05}, "birefringence_at_long_wavelengths": 0.012, "birefringence_at_589_nm": 0.031, "abbe_number": null, "onset_of_direct_absorption_at_1_per_μm_eV": 2.65, "onset_above_band_gap_eV": 0.15, "onset_of_direct_absorption_at_10_per_μm_eV": 4.53, "direct_absorption_at_589_nm_per_μm": 0, "efficiency_of_an_ideal_solar_cell_0.5_μm_thick_by_direct_absorption_percent": 8.2}, "structure": {"cell": {"a": 8.306, "c": 17.135}, "sites": [["Rb", "3a", 0, 0, 0], ["Tl", "6c", 0, 0, 0.2656], ["V", "3b", 0, 0, 0.5], ["Br", "18f", 0.0331, 0.2666, 0.5853]], "relaxed_in": "r²SCAN+U+rVV10 (U = 1 eV on V)", "starting_structure": "a calculated one from the Alexandria database"}, "ground_state": {"method": "r²SCAN+U+rVV10", "program": "dft", "energy_above_hull_meV_per_atom": 50, "magnetic_order": "ferromagnetic", "kind_of_order_is_decided_in_this_method": false}, "notes_on_the_results": {"notes": ["Every transition is moved up by 1.19 eV, which makes the least direct gap 2.59 eV, as in HSE06. The band gap in HSE06 is 2.50 eV, and without a phonon or the flip of a spin nothing is absorbed between the two.", "The transition across r²SCAN+U+rVV10's least direct gap, at the zone-boundary point k = (0.5, 0, 0.5), is forbidden or nearly so: its Kane energy 2|p|²/m is under 0.01 eV. The first transition at that point whose mean Kane energy is 1 eV or more lies 2.86 eV higher.", "Some polarisation reaches 1 per μm at 2.61 eV, and at 2.79 eV all of them do, a spread of 0.18 eV. By axis, it is first reached at 2.79 eV across c and 2.61 eV along c.", "Up to 10 eV, the mean ε₂, smoothed by 0.1 eV, has peaks of 0.68 at 3.2 eV, 6.7 at 6.6 eV and 2.6 at 9.1 eV.", "The mean index rises by 0.0896 from 656 to 486 nm, for an Abbe number of 11.4, which doesn't count, since the crystal absorbs at or near those wavelengths.", "Sunlight (AM1.5G) offers 6.1 mA/cm² above the band gap of 2.50 eV, of which a film 500 nm thick on a mirror, with no reflection at its front, absorbs 4.0 by direct transitions. With only the radiative loss of a perfect absorber with that gap, a film's efficiency would be 8.2%.", "The remaining notes are on the crystal's structure and ground state.", "The crystal's relaxation moved far from the starting structure.", "The crystal's relaxation began in space group R3 with 10 atoms in the primitive cell, and ended within 0.03 Å of the higher symmetry of space group R-3.", "The magnetic order is undecided, since the lowest states are too close to rank with confidence. The spins lie 7.5 Å or more apart and hardly couple, so they would be paramagnetic at all but the lowest temperatures.", "The gap depends on the order: in r²SCAN+U+rVV10 and on the same k-points, another state, with opposed spins and no net moment, has a gap that is 0.08 eV wider."]}, "run_times": {"this_property": ["HSE06 single point with band energies (10 atoms, 3×3×3 k-mesh, bands at 3 k-points, spin-polarised): 53 s on 16 vCPUs (Intel Xeon).", "r²SCAN+U+rVV10 single point with independent-particle optics (10 atoms, 6×6×6 k-mesh, 110 bands, k·p interpolation between the k-points, spin-polarised): 91 s on 16 vCPUs (Intel Xeon).", "r²SCAN+U+rVV10 single point with independent-particle optics (10 atoms, 6×6×6 k-mesh, 1 k-point for the optics, 23 empty bands, spin-polarised): 88 s on 16 vCPUs (Intel Xeon).", "Together these used 62 vCPU-minutes."]}}